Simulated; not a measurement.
{"formula": "Cs3Pb2(CO3)3I", "space_group": "C2/m", "property": "refractive index and optical absorption", "method": {"name": "r²SCAN with spin–orbit coupling, by independent particles, with the shift that would give HSE06's gap without the coupling, and without excitons, local fields or phonons", "program": "dft", "known_error": "In our tests it missed 15 measured gaps of compounds of Tl, Pb or Bi by 0.4 eV on average, mostly too low, and eight refractive indices were 4% too high."}, "notes": ["Each transition is smeared by 0.1 eV, which limits how well an onset is placed.", "Local fields, which are strong in a molecule or a molecular ion, would lower the index most along its bonds, and can halve the birefringence, though they hardly changed a carbonate's.", "In our tests on five halides of Tl or Pb, HSE06's gap with the coupling was 0.4 to 1.0 eV narrower than the measured one.", "The remaining notes are on the crystal's structure and ground state.", "The gap in r²SCAN is typically 20 to 30% too narrow, by our tests.", "With spin–orbit coupling a gap in r²SCAN is usually too narrow, so it needn't be nearer the real one than the gap without."], "caution": "The crystal's structure or ground state is in some doubt; see the notes after the results.", "values": {"refractive_index_at_long_wavelengths": 1.78, "electronic_permittivity": 3.17, "refractive_index_at_589_nm": 1.83, "refractive_index_at_589_nm_by_polarisation": {"nearly perpendicular to the bc plane": 1.77, "along b": 1.82, "at 6° from c": 1.89}, "birefringence_at_long_wavelengths": 0.087, "birefringence_at_589_nm": 0.119, "abbe_number": 22, "onset_of_direct_absorption_at_1_per_μm_eV": 4.11, "onset_above_band_gap_eV": 0.13, "onset_of_direct_absorption_at_10_per_μm_eV": 4.23, "direct_absorption_at_589_nm_per_μm": 0, "efficiency_of_an_ideal_solar_cell_0.5_μm_thick_by_direct_absorption_percent": 0.0}, "structure": {"cell": {"a": 24.953, "b": 5.428, "c": 12.909, "beta": 114.35}, "sites": [["Cs", "4i", 0.0178, 0, 0.1978], ["Cs", "4i", 0.207, 0, 0.8393], ["Cs", "4i", 0.2227, 0, 0.3576], ["Pb", "4i", 0.3956, 0, 0.9621], ["Pb", "4i", 0.4036, 0, 0.5231], ["C", "4i", 0.1458, 0, 0.5417], ["C", "4i", 0.1504, 0, 0.0471], ["C", "4i", 0.362, 0, 0.7121], ["O", "4i", 0.1024, 0, 0.062], ["O", "4i", 0.104, 0, 0.4414], ["O", "4i", 0.3312, 0, 0.7722], ["O", "4i", 0.3336, 0, 0.6028], ["O", "4i", 0.418, 0, 0.7595], ["O", "8j", 0.1669, 0.2055, 0.5927], ["O", "8j", 0.1746, 0.2052, 0.0392], ["I", "4i", 0.4234, 0, 0.2594]], "relaxed_in": "r²SCAN", "starting_structure": "a calculated one from the Materials Cloud three-dimensional crystals database, as copied in the data set Massive Atomic Diversity"}, "ground_state": {"method": "r²SCAN", "program": "dft", "energy_above_hull_meV_per_atom": 0, "magnetic_order": "none"}, "notes_on_the_results": {"notes": ["Every transition is moved up by 0.54 eV, which without the coupling would make the least direct gap 4.58 eV, as in HSE06. The coupling narrows r²SCAN's least direct gap by 0.46 eV, to 3.57 eV, which the shift makes 4.11 eV. It narrows r²SCAN's band gap by 0.40 eV, and the same change turns the 4.38 eV in HSE06 into 3.98 eV.", "Some polarisation reaches 1 per μm at 4.11 eV, and at 4.23 eV all of them do, a spread of 0.11 eV. The first polarisation lies at 3° from c and the last along b, 90° apart.", "Up to 11 eV, the mean ε₂, smoothed by 0.1 eV, has peaks of 2.0 at 4.4 eV, 2.5 at 5.7 eV and 3.7 at 8.4 eV.", "Without the coupling, by the same functional and shift, absorption would reach 1 per μm at 4.66 eV, which is 0.28 eV above its band gap of 4.38 eV; the spread between polarisations would be 0.28 eV; the index at 589 nm would be 1.80; the Abbe number would be 26.0; a film's efficiency would be 0.0%.", "The remaining notes are on the crystal's structure and ground state.", "The ground state's band edges weren't searched for again with spin–orbit coupling, so its gap with that may be too wide."]}, "run_times": {"this_property": ["r²SCAN single point (36 atoms, 15 k-points): 41 s on 4 vCPUs (Intel Xeon).", "HSE06 single point with band energies (36 atoms, 10 k-points, bands at 4 k-points): 35 s on 32 vCPUs (AMD EPYC).", "r²SCAN+SOC single point with band energies (36 atoms, 15 k-points, with a search for the band edges over many further k-points): 44 s on 16 vCPUs (AMD EPYC).", "r²SCAN+SOC single point with independent-particle optics (36 atoms, 30 k-points, 240-point k-mesh for the optics, 574 bands): 17 min on 16 vCPUs (AMD EPYC).", "r²SCAN single point with independent-particle optics, 2 runs (36 atoms, 287 bands): 42 s (24 k-points, 12-point k-mesh for the optics, k·p interpolation between the k-points) and 2.2 min (30 k-points, 240-point k-mesh for the optics) on 16 vCPUs (AMD EPYC).", "Together these used 5.8 vCPU-hours."]}}